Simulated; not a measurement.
{"formula": "SrPuO4", "space_group": "C2/m", "property": "lattice thermal conductivity", "of": {"temperature_K": 300}, "method": {"name": "the phonons' Boltzmann equation by relaxation times, with three-phonon and isotope scattering but none by spins, and wave-like tunnelling between branches, on forces from r²SCAN", "program": "The DFT code and phono3py 4.13, with our own scripts for the force constants", "known_error": "In our tests near 300 K, some in PBEsol, crystals that were too anharmonic for this method or had imaginary modes came out at 0.3 to 4 times the measured value."}, "notes": ["The crystal is taken as perfectly ordered, and any mixing of its elements on one kind of site, as in a solid solution, would usually lower the conductivity, and greatly if their masses differ widely.", "The forces are those of the ferromagnetic state that was calculated, at 0 K. Heat that the spins carry is left out, and so is their scattering of phonons. That scattering would lower the lattice's part, above all where the spins are disordered. In our test at 300 K, MnF₂, MnO and MnTe, and NiO and Fe₂O₃ with a U, came out at 0.7 to 1.4 times their measured conductivities, but Cr₂O₃ at 3.4 times.", "An element's sites are numbered in the order in which the structure lists them.", "Pu is taken as one isotope, and the defects that radioactive decay leaves in a real crystal, which lower its conductivity, are left out.", "Wavevectors q are in the reciprocal axes of the conventional cell.", "The vibrations are calculated without spin–orbit coupling, which can shift them with such heavy atoms.", "We haven't tested the vibrations of any compound of Np, Pu, Am or Cm against measurement.", "The remaining notes are on the crystal's structure and ground state.", "A partly filled 5f shell has several states in r²SCAN, and a calculation can end in one that is up to 0.1 eV per atom above the lowest, with another gap and another ranking of the magnetic orders. An order of the 5f electrons can distort a crystal far more here than it really does: in our tests it strained a cubic one by 3.5%.", "r²SCAN puts the filled 5f levels of plutonium too high and the empty ones too low, so the real gap may be much wider than r²SCAN's, as it was by 1.5 to 2 eV in our tests of three dioxides.", "r²SCAN can choose the wrong magnetic order, or give one to a crystal that really has none."], "caution": "Some of these results are doubtful; see the notes after them.", "structure": {"cell": {"a": 7.053, "b": 3.824, "c": 6.489, "beta": 111.03}, "sites": [["Sr", "2a", 0, 0, 0], ["Pu", "2d", 0, 0.5, 0.5], ["O", "4i", 0.1384, 0, 0.4263], ["O", "4i", 0.3852, 0, 0.1794]], "relaxed_in": "r²SCAN", "starting_structure": "a calculated one from the Materials Project"}, "values": {"conductivity_W_per_m_K": null}, "ground_state": {"method": "r²SCAN", "program": "dft", "energy_above_hull_meV_per_atom": 68, "magnetic_order": "ferromagnetic", "kind_of_order_is_decided_in_this_method": false}, "notes_on_the_results": {"notes": ["The conductivity isn't settled, since the fitted force constants give imaginary phonons, among them one of 19i cm⁻¹ at q = (1, 0, 1/2) (in the Brillouin zone of C2/m), moving the atoms mostly along b, with 70% of its kinetic energy on O (55% on O1 and 15% on O2) and 30% on Sr, so the crystal may be unstable at 0 K in this method, though the error from the fit or the k-points can be as large in a soft mode.", "With the imaginary modes simply left out, phono3py gives 6.4 W/(m K) at 300 K, as a mean over directions, with principal values from 5.8 to 7.4. That is by relaxation times and tunnelling, and without four-phonon scattering. It may be far off, and counts as no value. In our test in DFT, five real crystals with modes of up to 110i cm⁻¹ came out at 0.3 to 1.9 times their measured conductivities.", "A separate calculation of its harmonic spectrum, by frozen waves, found no imaginary mode at its own wavevectors.", "The remaining notes are on the crystal's structure and ground state.", "The crystal's relaxation began in space group R-3m with 6 atoms in the primitive cell, and didn't keep that symmetry.", "The crystal lies 68 meV per atom above another structure of this formula, one built by analogy with a form of BaNpO₄, in space group Pbcm.", "The ground state's moments on plutonium are the spins alone, without the orbital moments that spin–orbit coupling brings. The real moments on plutonium, and their order, may be quite different, or they may vanish.", "The magnetic order is undecided, since the lowest states are too close to rank with confidence."]}, "run_times": {"this_property": ["Drawing of randomly displaced supercells: 2 s on 4 vCPUs (AMD EPYC).", "r²SCAN single point, 248 runs (spin-polarised): from 47 s (24 atoms, 48 k-points) to 8.2 min (30 atoms, 56 k-points) on 16 vCPUs (AMD EPYC), summing to 8.0 h.", "PBEsol+U single point, 4 runs (6 atoms, spin-polarised): from 6 s (64 k-points, light settings) to 10 s (108 k-points) on 4 vCPUs (AMD EPYC), summing to 31 s.", "PBEsol+U search for the lowest filling of the orbitals, 2 runs (6 atoms, 30 k-points, spin-polarised, light settings): 4 to 14 s each on 4 vCPUs (AMD EPYC).", "PBEsol+U relaxation, 3 runs (6 atoms, spin-polarised): from 53 s (500 k-points, 7 steps) to 2.6 min (1,183 k-points, 9 steps) on 16 vCPUs (AMD EPYC), summing to 4.5 min.", "PBEsol+U single point with band energies, 3 runs (6 atoms, 1,183 k-points, spin-polarised): from 13 s (bands at 15 k-points) to 32 s (bands at 727 k-points) on 16 vCPUs (AMD EPYC), summing to 71 s.", "phono3py, harmonic phonons, after a fit of force constants to given forces (6 atoms, 1,890 q-points): 39 s on 16 vCPUs (AMD EPYC).", "phono3py, phonon Boltzmann transport by relaxation times with three-phonon scattering, after a fit of force constants to given forces (6 atoms, 1,890 q-points): 3.6 min on 16 vCPUs (AMD EPYC).", "Together these used 131 vCPU-hours."]}}